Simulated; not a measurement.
{"material": "amorphous Hf₃₆Zr₂₈Y₂₀Sc₁₆ oxide", "nominal_atomic_percent": {"Hf": 12.77, "O": 64.54, "Sc": 5.67, "Y": 7.09, "Zr": 9.93}, "how_its_cells_were_made": "The learned potential PET-MAD-S 1.6 cooled 6 melts of about 101 atoms (starting temperature 3900 to 4500 K) at 86 to 290 K/ps, with its pressure corrected to DFT's, to 45% of their starting temperature, and then to 300 K in a few ps. VASP, in r²SCAN+rVV10 without spin, then relaxed each glass's atoms and volume at 0 K. Springs kept the hot anions from pairing. So fast a quench leaves more disorder than a real glass has, and the composition may really crystallise or unmix.", "cell": "Number 2 of 6. One cell's values scatter about the glass's.", "atoms_in_the_cell": {"Hf": 13, "O": 67, "Sc": 6, "Y": 8, "Zr": 10}, "structure": {"method": "A learned potential's quench, last relaxed in r²SCAN+rVV10 by our DFT code.", "cubic_cell_side_angstrom": 10.987, "positions_angstrom": {"Hf": [[2.01, 5.71, 10.86], [5.05, 1.29, 1.85], [7.0, 3.63, 3.83], [2.25, 5.6, 3.57], [0.41, 8.11, 8.63], [7.82, 8.55, 5.21], [9.29, 0.14, 7.66], [10.56, 8.65, 3.46], [2.0, 0.24, 4.1], [5.35, 10.14, 10.25], [9.34, 5.62, 9.46], [1.48, 5.05, 7.21], [4.97, 4.6, 1.4]], "O": [[9.36, 3.91, 10.59], [3.0, 5.46, 1.67], [2.94, 3.65, 3.84], [8.33, 4.22, 5.44], [2.33, 1.39, 5.66], [5.63, 4.25, 5.51], [4.31, 8.03, 6.34], [5.96, 5.25, 3.16], [1.07, 8.6, 1.86], [8.97, 10.01, 4.13], [1.82, 7.5, 9.98], [6.87, 6.77, 5.82], [4.07, 6.03, 10.2], [2.14, 4.67, 9.17], [8.55, 4.74, 2.76], [9.88, 9.94, 1.65], [0.5, 4.62, 2.86], [5.93, 1.01, 0.03], [3.52, 9.51, 9.84], [8.15, 1.9, 3.82], [2.77, 10.02, 7.1], [10.58, 1.27, 6.48], [2.43, 1.6, 8.79], [2.77, 5.74, 5.57], [10.82, 0.98, 9.0], [6.14, 9.76, 5.27], [3.5, 9.91, 4.39], [5.12, 1.13, 6.14], [10.93, 6.13, 0.09], [6.25, 10.97, 2.85], [1.01, 3.87, 0.37], [9.59, 7.76, 9.6], [10.83, 6.13, 8.16], [6.18, 3.44, 8.07], [7.53, 6.45, 8.67], [8.25, 1.6, 8.82], [3.83, 7.13, 3.81], [3.01, 0.86, 2.48], [3.16, 3.7, 7.0], [8.31, 9.32, 7.08], [5.02, 5.8, 7.64], [5.68, 6.66, 1.23], [9.54, 7.58, 4.98], [0.88, 7.01, 4.1], [7.91, 0.99, 6.35], [9.04, 1.43, 1.02], [4.43, 10.16, 1.18], [6.42, 3.06, 1.79], [0.3, 3.44, 8.0], [5.4, 2.24, 3.88], [0.33, 1.24, 3.22], [0.99, 1.06, 0.38], [5.97, 4.38, 10.6], [7.02, 8.04, 3.35], [3.85, 2.94, 1.03], [5.4, 0.23, 8.5], [0.36, 9.52, 10.34], [6.65, 8.61, 10.62], [0.08, 9.81, 7.59], [8.74, 4.34, 7.96], [8.74, 10.23, 9.54], [5.7, 8.81, 8.34], [1.85, 7.25, 7.38], [0.8, 9.74, 4.63], [9.62, 7.14, 2.31], [8.12, 6.16, 0.25], [0.16, 4.44, 5.73]], "Sc": [[1.0, 2.6, 9.72], [10.16, 4.72, 1.26], [6.63, 0.69, 4.68], [6.18, 6.43, 10.36], [10.51, 8.09, 0.62], [6.56, 1.58, 7.71]], "Y": [[9.99, 5.58, 4.31], [5.07, 9.07, 3.03], [2.21, 10.07, 0.55], [3.71, 7.61, 8.59], [7.52, 2.64, 10.75], [2.3, 8.24, 5.41], [1.79, 2.69, 2.01], [4.29, 4.08, 8.91]], "Zr": [[4.78, 10.09, 6.82], [7.5, 6.5, 2.16], [9.42, 0.65, 2.89], [7.01, 5.04, 7.08], [10.16, 0.18, 10.78], [1.44, 0.56, 7.46], [3.94, 2.8, 5.42], [9.85, 3.17, 6.67], [7.77, 8.57, 8.89], [4.84, 6.31, 5.42]]}}, "density": {"method": "The volume that VASP's r²SCAN+rVV10 gave after the learned potential's quench.", "known_error": "It was 4% from the measured density (root mean square) in 45 oxide glasses and dense films.", "g_per_cm3": 6.62}, "thermal_conductivity": {"method": "Calculated by the harmonic theory of Allen and Feldman, in r²SCAN+rVV10 without spin, by our plane-wave PAW DFT code. That relaxed the cell's atoms again at its volume, to 0.003 eV/Å, and found its force constants by perturbation theory, at 500 eV and Γ. They were interpolated to 4×4×4 wavevectors, with the long-ranged forces of the Born charges. A mode's diffusivity sums its couplings to the others by the heat flux, and we gave that sum's delta function a Gaussian's standard deviation of 1.1 meV, which is four spacings of the lower half of the modes. The modes have Bose–Einstein statistics, and the structure is frozen at every temperature. Anharmonicity, the long free paths of sound waves, any electrons' heat and a film's interfaces are left out.", "known_error": "It usually reads low, and it failed its check on films. For about 55 bulk oxide glasses at room temperature, it gave a median 0.8 of the measured value, and 0.65 to 1.1 for eight in ten. About a quarter of those were measured as diffusivities, which we multiplied by our own heat capacities. For 19 oxide and nitride films the median was 0.8 too, but that range was 0.5 to 1.6, and it predicted the changes between one laboratory's films no better than assuming none. In–Zn and In–Ga–Zn oxides read 0.45 to 0.75, and no oxide of Hf or Zr could be checked. Other temperatures are nearly unchecked, and the cold values can be much lower still, as Si₃N₄'s was at 100 K.", "at_300_k_w_per_m_k": 0.896, "along_x_y_and_z_at_300_k_w_per_m_k": [0.877, 0.875, 0.936], "by_temperature_w_per_m_k": {"100 K": 0.438, "150 K": 0.616, "200 K": 0.745, "250 K": 0.834, "300 K": 0.896, "400 K": 0.971, "500 K": 1.01, "600 K": 1.04}}, "dielectric_response": {"method": "Perturbation theory in r²SCAN+rVV10 by our DFT code, on a shifted 2×2×2 mesh, with the ions' part from the harmonic modes at Γ. One soft mode can dominate that part in a cell.", "known_error": "These weren't themselves checked against measurements. In 356 oxide cells both constants were a median 2% above those of a method in VASP, whose static constant erred by about 25% against measured oxides. That one was 1.6 to 1.8 times too high for five of nine films with much La or Zr, and only 0.4 to 0.6 of the four highest measured constants, those of Nb₂O₅, SrTa₂O₆, LaLuO₃ and a bismuth borate.", "electronic_dielectric_constant": 4.35, "static_dielectric_constant": 18.7, "mean_born_charges_e": {"Hf": 4.9, "O": -2.49, "Sc": 3.65, "Y": 3.85, "Zr": 5.03}}, "notes_on_the_results": {"remarks": ["1 of the 6 melts showed Bragg peaks at first, and ended amorphous only when cooled again, faster."]}, "run_times": ["r²SCAN+rVV10 relaxation, perturbation theory with a field and Allen–Feldman sums in our DFT code (104 atoms): 749 s on 16 vCPUs (AMD EPYC)."]}